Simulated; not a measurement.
{"material": "perovskite SrTiO₃, as a (001) film clamped to the lattice of SrVO₃", "wanted": "its permittivity, soft modes and gap, as a capacitor's dielectric", "series": ["perovskite SrTiO₃, as a (001) film clamped to the lattice of an electrode: the electrode changes", "perovskite SrTiO₃, as a (hkl) film clamped to the lattice of SrVO₃: the film's plane changes", "perovskite ATiO₃, as a (001) film clamped to the lattice of SrVO₃: A changes"], "method": "Plane-wave PAW DFT in VASP 6.6.1 (a patched build, r10), at 0 K and without spin, in a neutral periodic cell, Sr₄Ti₄O₁₂. It has a cutoff of 600 eV, mostly the GW potentials, a correction for Pulay stress, and 16 k-points, moved a quarter of a step off Γ. The learned potential PET-MAD searched for distortions from 34 shaken starts, in 2 orientations, and PBEsol relaxed its lowest 3 minima and went on from the lowest. Each functional relaxed the atoms and the lattice itself, and went on downhill wherever a vibration at Γ was unstable, alone or with a strain, whose stiffness was taken from the learned potential. So only distortions with this cell's period were tried. The film is a bulk cell with no surfaces, which can stretch and shear out of its plane. Its strain is counted from the stress-free cell's lattice in the same functional, made cubic at its own volume, and is positive in tension. The electrode gives only its lattice, which is relaxed in that functional without spin. The misfit is between the two crystals' lattices, each averaged to its ideal phase's symmetry. Force constants are by central differences: along all 57 directions in PBEsol, and along the soft and polar ones (12 in r²SCAN+rVV10 and 12 in the LDA) in the others, with PBEsol's between the rest. Optical permittivities and Born charges are by perturbation theory, which VASP doesn't have for meta-GGAs. So each permittivity that is labelled r²SCAN+rVV10 has that functional's structure and forces, but PBEsol's optical part and Born charges on that structure. For fields of 1 MV/cm, the atoms are relaxed at fixed strain under the field's forces on their zero-field Born charges, with the symmetry that the field leaves. Gaps are on a finer mesh through Γ. A hybrid's is for the r²SCAN+rVV10 structure, as PBEsol's gap there plus the hybrid's change from it on a coarse mesh. The dielectric-dependent hybrid is PBE0 with its share of exact exchange set to 1 over PBEsol's mean optical permittivity there.", "definitions": "Permittivities are relative and at fixed strain, for one domain with classical ions at 0 K, and have no part from moving walls, hopping defects or carriers. a, b and c are the conventional axes of the ideal perovskite structure, as this cell deforms them. Where it shears them, values along a, b and c are along the three perpendicular directions that lie nearest to them. A mean is a third of the trace. A numerical range is for every force constant being 0.1 eV/Å² stiffer or softer, and a permittivity is given as over a value where a direction that carries a dipole is too flat to resolve. The permittivity between two fields is the change in electric displacement over the change in field, each applied to the relaxed cell. An axis's soft mode is the lowest transverse vibration that gives at least a tenth of the ions' permittivity along it, or else the one that gives most. Where several give about a tenth, a slight change in the forces can change which that is. Even with no strain, a film's plane can split equal vibrations, and so their share. A negative frequency is an imaginary one. A polar distortion is one that allows a polarisation which the ions on their ideal sites wouldn't, and may be only a dopant's off-centring. Shifts are from the nearest ideal sites, less the anions' mean shift. Their polarisation has no part from the electrons, and includes that of the atoms that move around a dopant or vacancy, which isn't ferroelectricity. Space groups hold within 0.012 Å, and coordinations are Hoppe's effective ones. A cell's framework is the bonds of the cations on Ti's sites, up to 1.3 times each one's mean length. The cell counts as its phase while it keeps most of the ideal framework's bonds, gains few others, and keeps roughly its shape, so it may be tilted, distorted, or rebuilt around a dopant.", "known_errors": ["Against measurements, where the first method is judged by marks that were set beforehand. In these checks alone, a cell with any polar distortion counts as having a 1/ε of 0, since none of the measured crystals is ferroelectric.", "1/ε of titanates and KTaO₃ at room temperature, in r²SCAN+rVV10, PBEsol and the LDA: 5 values are off by a mean 46%, 61% and 32%, or with signs −43%, −61% and −12% (mark 20%). That misses. Scored again afterwards, with each polar cell's own permittivity: 5 values are off by a mean 36%, 42% and 32%, or with signs −33%, −41% and −12%.", "1/ε of rutile, titanates and BaZrO₃ under 50 K, in r²SCAN+rVV10, PBEsol and the LDA: 6 values are off by a mean 32%, 49% and 31%, or with signs −27%, −49% and −2.7% (mark 20%). That misses.", "1/ε between undoped oxides or their axes, in r²SCAN+rVV10, PBEsol and the LDA: 20 changes are off by 23%, 24% and 26% of their mean size (mark 50%); the sign is right in 20, 20 and 20 of 20 (mark 80%). That passes. Scored again afterwards, with each polar cell's own permittivity: 20 changes are off by 24%, 26% and 26% of their mean size; the sign is right in 20, 19 and 20 of 20.", "Whether a crystal, alloy or strained film is ferroelectric when cold, in r²SCAN+rVV10, PBEsol and the LDA: it's right in 17, 15 and 17 of 19 (mark 80%). That passes.", "Anatase's soft mode under strain, with no measurement on strained rutile, in r²SCAN+rVV10, PBEsol and the LDA: 3 changes are off by 113%, 121% and 62% of their mean size (mark 50%); the sign is right in 3, 3 and 3 of 3 (mark 100%). That misses.", "SrTiO₃'s permittivity between ±1 MV/cm at room temperature, from a fit that is probably extrapolated, and which of two directions in rutile a field lowers more, in r²SCAN+rVV10, PBEsol and the LDA: 1 value is off by 39%, 54% and 17%, or with signs 39%, 54% and 17% (mark 30%); the sign is right in 1, 1 and 1 of 1 (mark 100%). That misses.", "Undoped oxides' soft modes at room temperature, in r²SCAN+rVV10, PBEsol and the LDA: 11 values are off by a mean 17%, 27% and 15%, or with signs −14%, −27% and −9% (mark 15%). That misses.", "Lattice constants from rutile to RuO₂, IrO₂ and SnO₂, in r²SCAN+rVV10, PBEsol and the LDA: 6 changes are off by 10%, 17% and 16% of their mean size (mark 20%); the sign is right in 6, 6 and 6 of 6 (mark 100%). That passes.", "Undoped oxides' lattice constants at room temperature, in r²SCAN+rVV10, PBEsol and the LDA: 12 values are off by a mean 0.2%, 0.3% and 1.2%, or with signs −0.2%, −0.3% and −1.2% (mark 0.5%). That passes.", "Undoped oxides' optical permittivity, which for the first method is PBEsol's on its structure, in r²SCAN+rVV10, PBEsol and the LDA: 7 values are off by a mean 15%, 16% and 15%, or with signs 15%, 16% and 15% (mark 10%). That misses.", "Undoped oxides' gaps, mostly optical ones, in HSE06, the dielectric-dependent hybrid, r²SCAN+rVV10, PBEsol and the LDA: 18 values are off by a mean 8%, 6%, 29%, 42% and 40%, or with signs −2.6%, 3.0%, −29%, −42% and −40% (mark 10%); 11 changes are off by 38%, 20%, 38%, 48% and 43% of their mean size (mark 50%); the sign is right in 10, 11, 10, 9 and 10 of 11 (mark 80%). That passes.", "Undoped SrTiO₃ is slightly ferroelectric here in r²SCAN+rVV10 and PBEsol, but not in the LDA, so a change that undoes this can raise its permittivity. The real crystal isn't polar even when cold, because of its ions' quantum motion, which is left out here.", "A ferroelectric cell's permittivity is that of one frozen domain. So a dopant or strain that makes it more polar can lower it here, and yet raise it at room temperature, by bringing the Curie point nearer. No such permittivity has a check against measurements.", "A finer k-mesh moved a soft mode's force constant by up to 0.1 eV/Å² in rutile, anatase and SrTiO₃, which is about 3% of a permittivity of 100, and 30% of one of 1,000. Equivalent axes can differ by as much. Four cases were repeated whole on finer meshes, which moved their gaps by under 1%.", "In the first 63 repeats in Quantum ESPRESSO, with other potentials, PBEsol's 1/ε differed by a median 3%. Soft crystals differed more: KTaO₃'s permittivity was about 330 here and 2,500 there, and BaO's 109 and 75.", "The learned potential slightly favours polar forms. Of the first 135 cells that were searched again from another seed, two ended lower, by 1 and 4 meV per formula unit. "], "doubts": ["Some of these results are doubtful; see the notes after them."], "static_permittivity_normal_to_the_film": {"r²SCAN+rVV10": 55.9, "PBEsol": 51.5, "LDA": 92.1}, "static_permittivity_along_a_b_c": {"r²SCAN+rVV10": [103, 103, 55.9], "PBEsol": [120, 120, 51.5], "LDA": [96.9, 96.9, 92.1]}, "mean_static_permittivity": {"r²SCAN+rVV10": 87.3, "PBEsol": 96.8, "LDA": 95.3}, "optical_permittivity_along_a_b_c": {"PBEsol on the r²SCAN+rVV10 structure": [6.23, 6.23, 5.75], "PBEsol": [6.22, 6.22, 5.72], "LDA": [6.31, 6.31, 5.98]}, "normal to the film": {"static_permittivity's_numerical_range": {"r²SCAN+rVV10": [54.4, 57.4], "PBEsol": [50.2, 52.8], "LDA": [88.8, 95.6]}, "permittivity_between_fields_of_±1_MV_per_cm": {"r²SCAN+rVV10": 61.6, "PBEsol": 54.8, "LDA": 271}, "polarisation_gained_in_each_field_uC_per_cm2": {"r²SCAN+rVV10": [6.47, 4.26], "PBEsol": [5.51, 4.02], "LDA": [41.89, 5.94]}, "energy_stored_in_each_field_J_per_cm3": {"r²SCAN+rVV10": [3.59, 2.04], "PBEsol": [2.97, 1.94], "LDA": [2.93, 2.7]}}, "soft_mode_along_a_b_c_per_cm": {"r²SCAN+rVV10": [151, 151, 138], "PBEsol": [92, 92, 143], "LDA": [151, 151, 150]}, "its_share_of_the_ions'_permittivity": {"r²SCAN+rVV10": [0.35, 0.35, 0.28], "PBEsol": [0.12, 0.12, 0.34], "LDA": [0.29, 0.29, 0.75]}, "the_cell's_lowest_and_highest_optical_vibration_per_cm": {"PBEsol": [92, 837]}, "gap_eV": {"r²SCAN+rVV10": 2.56, "PBEsol": 2.19, "LDA": 2.22, "HSE06": 3.71, "dielectric-dependent hybrid": 3.67}, "dielectric-dependent_hybrid's_share_of_exact_exchange": 0.165, "space_group": {"r²SCAN+rVV10": "I4cm, with a polar distortion", "PBEsol": "I4cm, with a polar distortion", "LDA": "I4cm, with a polar distortion"}, "a_b_c_A": {"r²SCAN+rVV10": [3.818, 3.818, 3.986], "PBEsol": [3.811, 3.811, 3.986], "LDA": [3.776, 3.776, 3.937]}, "angles_deg": {"r²SCAN+rVV10": [90.0, 90.0, 90.0], "PBEsol": [90.0, 90.0, 90.0], "LDA": [90.0, 90.0, 90.0]}, "volume_per_formula_unit_A3": {"r²SCAN+rVV10": 58.11, "PBEsol": 57.89, "LDA": 56.14}, "mean_polar_shift_of_Ti_along_a_b_c_A": {"r²SCAN+rVV10": [0.0, 0.0, -0.11], "PBEsol": [0.0, 0.0, -0.116], "LDA": [0.0, 0.0, -0.079]}, "polarisation_of_the_ions'_shifts_by_formal_charges_uC_per_cm2": {"r²SCAN+rVV10": 15.8, "PBEsol": 16.8, "LDA": 11.5}, "mean_angle_at_the_anions_that_join_octahedra_deg": {"r²SCAN+rVV10": 169.9, "PBEsol": 168.8, "LDA": 168.5}, "as_a_film": {"normal_along_a_b_c": [0.0, 0.0, 1.0], "electrode's_a_A": {"r²SCAN+rVV10": [3.818], "PBEsol": [3.811], "LDA": [3.776]}, "strain_of_a_that_sets_the_plane_percent": {"r²SCAN+rVV10": [-2.03], "PBEsol": [-2.11], "LDA": [-2.01]}, "mean_stress_in_the_plane_GPa": {"r²SCAN+rVV10": -6.0, "PBEsol": -5.5, "LDA": -6.1}, "energy_over_the_stress-free_cell_meV_per_formula_unit": {"r²SCAN+rVV10": 41.3, "PBEsol": 36.1, "LDA": 38.0}}, "what_explains_them_in_r²SCAN+rVV10": {"by_element": {"Sr": {"mean_bond_A": 2.7, "shortest_bond_A": 2.557, "coordination": 11.0, "largest_shift_A": 0.07, "mean_PBEsol_born_charge_along_a_b_c_e": [2.5, 2.5, 2.63]}, "Ti": {"mean_bond_A": 1.932, "shortest_bond_A": 1.879, "coordination": 5.8, "largest_shift_A": 0.11, "mean_PBEsol_born_charge_along_a_b_c_e": [7.22, 7.22, 6.14]}, "O": {"largest_shift_A": 0.23, "mean_PBEsol_born_charge_along_a_b_c_e": [-3.24, -3.24, -2.92]}}, "framework's_bonds": {"ideal": 24, "lost": 0, "new": 0}, "valence_edge": {"over_the_mean_potential_at_the_oxygen_cores_eV": 122.15, "elements'_shares": {"O": 0.97}}, "conduction_edge": {"over_the_mean_potential_at_the_oxygen_cores_eV": 124.72, "elements'_shares": {"Ti": 0.95}}}, "changes": {"from": "perovskite SrTiO₃, as a (001) film at 0% biaxial strain", "1000 over the static permittivity normal to the film": {"r²SCAN+rVV10": 16.3, "PBEsol": 15.8, "LDA": 9.2, "methods_agree_on_the_sign": "yes"}, "1000 over the mean static permittivity": {"r²SCAN+rVV10": 9.4, "PBEsol": 6.3, "LDA": 10.0, "methods_agree_on_the_sign": "yes"}, "the permittivity between fields of ±1 MV/cm normal to the film": {"r²SCAN+rVV10": -185.4, "PBEsol": -203.2, "LDA": 24.0, "methods_agree_on_the_sign": "no"}, "the gap, in eV": {"r²SCAN+rVV10": 0.16, "PBEsol": 0.07, "LDA": 0.26, "HSE06": 0.2, "dielectric-dependent hybrid": 0.23, "methods_agree_on_the_sign": "yes"}}, "wholly_in_r²SCAN+rVV10": {"method": "The same structure and force constants, with r²SCAN+rVV10's own optical permittivity and Born charges, from finite fields on a k-mesh of their own. In tests in PBEsol, such meshes made the optical permittivity 2 to 3% too low.", "static_permittivity_along_a_b_c": [98.1, 98.1, 54.6], "optical_permittivity_along_a_b_c": [5.53, 5.53, 5.16]}, "r²SCAN+rVV10_structure": {"cell_A": [[3.818, 3.818, 0.0], [3.818, -3.818, 0.0], [0.0, 0.0, -7.972]], "fractional_positions": {"Sr": "0.0000 0.0000 0.5040; 0.0000 0.0000 0.0040; 0.5000 0.5000 0.5040; 0.5000 0.5000 0.0040", "Ti": "0.0000 0.5000 0.7593; 0.0000 0.5000 0.2593; 0.5000 0.0000 0.7593; 0.5000 0.0000 0.2593", "O": "0.0000 0.5000 0.4950; 0.0000 0.5000 0.9950; 0.2199 0.2199 0.7459; 0.5000 0.0000 0.4950; 0.2801 0.2801 0.2459; 0.5000 0.0000 0.9950; 0.2801 0.7199 0.7459; 0.2199 0.7801 0.2459; 0.7199 0.2801 0.7459; 0.7801 0.7801 0.7459; 0.7801 0.2199 0.2459; 0.7199 0.7199 0.2459"}}, "notes_on_the_results": {"doubts": ["In the LDA a field of 1 MV/cm seems to switch the cell to another polarisation or form, which may even lie slightly lower, so the permittivity between the fields includes that jump, and may not be reversible.", "In r²SCAN+rVV10, PBEsol and the LDA the cell is polar, so its permittivity may be a frozen ferroelectric's, and far from that at room temperature."]}, "run_times": ["a search with the learned potential PET-MAD, 3 runs (20 atoms): 65 to 157 s each on 16 vCPUs (AMD EPYC).", "PBEsol relaxation in VASP, 7 runs (20 atoms): 125 to 688 s each on 16 vCPUs (AMD EPYC).", "PBEsol forces on displaced atoms in VASP, 3 runs (20 atoms): 753 to 1,289 s each on 16 vCPUs (AMD EPYC).", "r²SCAN+rVV10 relaxation in VASP, 4 runs (20 atoms): 293 to 1,562 s each on 16 vCPUs (AMD EPYC, Intel Xeon).", "PBEsol permittivity and Born charges by perturbation theory in VASP, 3 runs (20 atoms): 616 to 1,308 s each on 16 vCPUs (AMD EPYC).", "r²SCAN+rVV10 forces on displaced atoms in VASP, 6 runs (20 atoms): 378 to 840 s each on 16 vCPUs (AMD EPYC, Intel Xeon).", "r²SCAN+rVV10 relaxation under constant forces in VASP, 2 runs (20 atoms): 982 to 1,000 s each on 16 vCPUs (AMD EPYC).", "r²SCAN+rVV10 levels on a fine mesh in VASP (20 atoms): 323 s on 16 vCPUs (AMD EPYC).", "PBEsol relaxation under constant forces in VASP, 2 runs (20 atoms): 189 to 288 s each on 16 vCPUs (AMD EPYC).", "PBEsol levels on a fine mesh in VASP, 3 runs (20 atoms): 99 to 326 s each on 16 vCPUs (AMD EPYC, Intel Xeon).", "LDA relaxation in VASP, 3 runs (20 atoms): 272 to 1,064 s each on 16 vCPUs (AMD EPYC).", "LDA forces on displaced atoms in VASP, 4 runs (20 atoms): 135 to 409 s each on 16 vCPUs (AMD EPYC).", "LDA permittivity and Born charges by perturbation theory in VASP (20 atoms): 642 s on 16 vCPUs (AMD EPYC).", "LDA relaxation under constant forces in VASP, 2 runs (20 atoms): 180 to 312 s each on 16 vCPUs (AMD EPYC, Intel Xeon).", "LDA levels on a fine mesh in VASP (20 atoms): 163 s on 16 vCPUs (AMD EPYC).", "HSE06 single point in VASP, 2 runs (20 atoms): 371 to 460 s each on 32 vCPUs (AMD EPYC, Intel Xeon).", "dielectric-dependent hybrid single point in VASP (20 atoms): 284 s on 32 vCPUs (Intel Xeon).", "r²SCAN+rVV10 permittivity and Born charges in finite fields in VASP (20 atoms): 1,815 s on 32 vCPUs (AMD EPYC)."]}